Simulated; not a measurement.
{"property": "capture of carriers at a defect's level", "host": "α-Al₂O₃", "formula": "Al2O3", "space_group": "R-3c", "defect": "Ge on a site of Al next to Zr on a site of Al", "symbol": "Ge_Al–Zr_Al", "level": "(-1/-2)", "series": ["Capture at the levels of Ge_Al–Zr_Al in α-Al₂O₃", "Capture at the (-1/-2) level of Ge_Al in α-Al₂O₃, alone and with a neighbouring defect", "Capture at the (-1/-2) level of Zr_Al in α-Al₂O₃, alone and with a neighbouring defect"], "method": "Every value is calculated by DFT, and not measured, in our plane-wave PAW DFT code. Each is under its method's name: the screened hybrid HSE06; DD-r²SCAN, which is r²SCAN with a share of 1/ε∞ = 0.322 of unscreened exact exchange; the middle-range hybrid HISS; or plain r²SCAN, whose gap is too narrow. The cell has 190 sites, on r²SCAN's lattice, with one mean-value k-point and smooth cutoffs centred on 510 eV (HSE06 and HISS) and 540 eV (DD-r²SCAN and r²SCAN). Each charge's start came from a search of many sites, shapes and spins in r²SCAN and HSE06, on an earlier build. HSE06 relaxed those starts. To find two states that a downhill path joins, one charge's structure is then given the other charge and relaxed. Each method relaxed both states at those spins, and followed each along the line through the minima, with closed shells kept unpolarised. Lower electronic states were searched for at both minima's structures, and not at the other points. The points take a looser SCF tolerance than the default, which moved a test's energy by under 0.2 meV. Where the carrier leaves its orbital on the defect, the difference of the two curves is extended as a straight line. Levels have Kumagai and Oba's correction (Phys. Rev. B 89, 195205), and count from that method's own band edges. The ions beyond the cell are added, as a second vibration that a point charge displaces, to the relaxation energies, Huang–Rhys factors, light, barriers and cross-sections. Cross-sections follow Alkauskas, Yan and Van de Walle (Phys. Rev. B 90, 075202), on each method's anharmonic curves. All take HSE06's electron–phonon coupling with the bands within 26 meV of the edge, uncorrected for the cell's charge, and a point charge's Sommerfeld factor at HSE06's harmonic mean mass. That analysis is by our own code. There is no spin–orbit coupling, dispersion term, vibrational entropy or narrowing of the gap by vibrations.", "lab_check": {"result": "This kind missed most of the marks that were set before it was compared with measurements. Only its levels passed. The figures are HSE06's, mostly for Si, Ge and GaN, and no gate oxide or silicon nitride was checked.", "levels": "Passed in HSE06 and DD-r²SCAN, and missed in the other two. 55 of 57 were found, and missed by 0.13 eV on average (10% of the gap), and by up to 0.67. DD-r²SCAN's missed by 0.13, HISS's by 0.18 and r²SCAN's by 0.28. Differences within a host missed by 0.14 eV, which is 90% of their mean size, though those over 0.2 eV had the right sign in 93% of pairs. The only three in oxides (Ga₂O₃ and ZnO) were all about 0.4 eV too shallow (34 to 71% of their depth). HSE06's gaps of GaN and AlN are 8% too narrow, and the other hybrids' 5 to 16% too wide. Oxides' gaps may be further off.", "relaxation_energies": "Missed. 20 were too large by 0.17 eV on average (53% of the measured mean), as an offset and not a factor, and the other hybrids' were larger still. In GaN about 0.07 eV of that comes from how the measured ones are defined. Changes within a host were good to 28%, and those over 0.1 eV had the right sign in 96% of pairs. Ten phonon energies were 37% too low, largely as they leave out the ions beyond the cell.", "light": "Missed. All 16 energies were too low, by 0.45 eV on average (17%; DD-r²SCAN's missed by 12% and HISS's by 11%) and by up to 1.3 in ZnO, though changes over 0.2 eV within a host all had the right sign. Ten widths in GaN were within 11% on average, but their order was unreliable.", "cross_sections": "Missed badly. 30 of 44 got a value. The 16 that release under three times their relaxation energy were off by a median factor of 10, and by up to 10⁵. The other 14 were off by a median factor of about 6,000, and by up to 10¹⁰ or more, nearly all too low, as were all 7 at attractive centres.", "barriers": "Missed. The cross-sections' own had a value for only 11, which missed by 0.02 eV on average, or as much as their size. Of the 16 classical barriers on the curves, 8 were under 0.1 eV, and the rest were 0.12 to 2.3 eV. So a high barrier or a small cross-section here doesn't show that the real capture is slow."}, "known_error": "A random sample, of 69 levels of 25 defects, was repeated in HSE06 in a cell about twice as large, at one k-point. In gaps over 2 eV the levels moved by 0.3% of the gap on average, the relaxation energies by 1.5% of their mean and the barriers by 5% of theirs. In narrower gaps those were 1.3%, 7% and 27%, the last mostly in a few cases. Cross-sections typically moved under twofold, but at worst by over 10⁵ (in Ge). By the later, fuller set of those repeats, about one in nine distances between the minima, and one in seven Huang–Rhys factors, moved by 10% or more. Searching 26 crossings in all coordinates changed their barriers by about 20% of their mean, and lowered 5 by over 0.1 eV. In a small cell, VASP's HSE06 repeated 172 sums of the two relaxation energies to 0.3% of their mean in the wider gaps, and to 0.5% in the narrower. In one more it ended in another electronic state, and was 55% higher. A barrier that rests on an extended curve is rough. Searching 61 defects again, with three times the random moves, found a lower state at 7 of their 183 stable charges (4%).", "definitions": "Q is the mass-weighted distance along the straight line from the higher charge's minimum (x = 0) to the lower's (x = 1). A charge's relaxation energy is its energy at the other's structure above its own minimum. Its phonon energy is from the cell's curvature along Q about that minimum, and its Huang–Rhys factor counts the phonons in its relaxation. A barrier on the curves is the least classical energy at which the two states meet, with the carrier at its band's edge. Tunnelling or a crossing off the line can make a real activation energy far lower, and a repulsive centre's field adds to it. Marcus's is (released − λ)²/4λ, for the mean relaxation energy λ, where the two are within twofold. A capture is inverted if it releases more than the final charge's relaxation energy. Light's energies are vertical ones, between the level and that band's edge. They're given where they lie in the gap and both charges keep the carrier on the defect, and don't show that it glows. A width is at half height, for a Gaussian. It takes one vibration along the line for all those in the cell, and so is narrower than they would give wherever soft and stiff ones both take part. A cross-section is for direct capture by many phonons alone, into one final structure, and is the coefficient over √(3kT/m), with the density-of-states mass. It leaves out capture through excited or hydrogen-like states, other vibrations, Auger capture and light, so a real one can be far larger. The carrier is taken to be in its band, though many oxides trap holes by themselves. A host's atom between the sites, with an empty site beside it, has sometimes just swung aside by about 1 Å, with its bonds whole. A small v is a vacancy.", "notes_with_values_in_HSE06_unless_they_name_another_method": ["Some of these results are doubtful; see the notes after them."], "band_gap_eV": {"HSE06": 8.11, "DD-r²SCAN": 10.15, "HISS": 9.45, "r²SCAN": 7.15}, "level_above_valence_band_eV": {"HSE06": 6.9, "DD-r²SCAN": 8.02, "HISS": 7.56, "r²SCAN": 6.19}, "distance_between_the_minima_u½Å": {"HSE06": 4.48, "DD-r²SCAN": 4.67, "HISS": 4.7, "r²SCAN": 4.39}, "longest_move_of_an_atom_Å": {"HSE06": 0.72, "DD-r²SCAN": 0.78, "HISS": 0.79, "r²SCAN": 0.69}, "part_of_each_relaxation_energy_from_ions_beyond_the_cell_eV": 0.39, "states": [{"charge": -1, "net_spin_μB": 1, "structure_in_HSE06": "One Ge lies 0.46 Å from a 6-fold site of Al, with 3 O at 2.00 Å. One Zr lies 0.43 Å from a 6-fold site of Al, with 6 O at 2.01 to 2.18 Å. Those two atoms are 2.68 Å apart.", "relaxation_energy_eV": {"HSE06": 2.41, "DD-r²SCAN": 2.62, "HISS": 2.61, "r²SCAN": 2.36}, "phonon_energy_meV": {"HSE06": 42, "DD-r²SCAN": 44, "HISS": 44, "r²SCAN": 41}, "Huang_Rhys_factor": {"HSE06": 52.0, "DD-r²SCAN": 54.0, "HISS": 54.0, "r²SCAN": 51.0}}, {"charge": -2, "net_spin_μB": 0, "structure_in_HSE06": "One Ge lies 0.63 Å from a 6-fold site of Al, with 3 O at 2.03 Å and 1 Al at 2.47 Å. One Zr lies 0.54 Å from a 6-fold site of Al, with 6 O at 1.99 to 2.23 Å. Those two atoms are 2.74 Å apart. Of the host's other atoms, these have drawn apart: Al–O from 1.97 to 2.60 Å, Al–O from 1.97 to 2.60 Å and Al–O from 1.97 to 2.60 Å.", "relaxation_energy_eV": {"HSE06": 1.26, "DD-r²SCAN": 1.43, "HISS": 1.41, "r²SCAN": 1.19}, "phonon_energy_meV": {"HSE06": 39, "DD-r²SCAN": 43, "HISS": 43, "r²SCAN": 38}, "Huang_Rhys_factor": {"HSE06": 26.0, "DD-r²SCAN": 28.0, "HISS": 27.0, "r²SCAN": 25.0}}], "electron_capture": {"reaction": "Ge_Al–Zr_Al(-1) + e⁻ → Ge_Al–Zr_Al(-2)", "centre": "repulsive", "energy_released_eV": {"HSE06": 1.22, "DD-r²SCAN": 2.13, "HISS": 1.89, "r²SCAN": 0.96}, "barrier_on_the_curves_eV": {"HSE06": 0.0, "r²SCAN": 0.02}, "Marcus's_barrier_eV": {"HSE06": 0.05, "DD-r²SCAN": 0.0, "HISS": 0.0, "r²SCAN": 0.09}, "emitted_light_eV": {"DD-r²SCAN": 0.69, "HISS": 0.47}, "its_width_at_0_K_eV": {"DD-r²SCAN": 0.53}, "absorbed_light_that_frees_the_carrier_eV": {"HSE06": 3.63, "DD-r²SCAN": 4.75, "HISS": 4.5, "r²SCAN": 3.31}, "direct_multiphonon_cross_section_at_300_K_cm²": {"HSE06": 8.1e-16, "DD-r²SCAN": 2.2e-17, "HISS": 1.2e-16, "r²SCAN": 5.2e-16}, "its_range_among_the_hybrids_in_decades": 1.6, "in_HSE06": {"coupling_eV_per_u½Å": 0.051, "coupling_taken_at": "Ge_Al–Zr_Al(-2)", "Sommerfeld_factor_at_300_K": 0.011, "coefficient_at_300_K_cm³_per_s": 1.5e-08, "cross_section_cm²": {"150 K": 2.3e-16, "450 K": 1.3e-15}, "its_activation_energy_near_300_K_eV": 0.04}}, "hole_capture": {"reaction": "Ge_Al–Zr_Al(-2) + h⁺ → Ge_Al–Zr_Al(-1)", "centre": "attractive", "energy_released_eV": {"HSE06": 6.9, "DD-r²SCAN": 8.02, "HISS": 7.56, "r²SCAN": 6.19}, "barrier_rests_on_an_extended_curve_in": "HSE06, DD-r²SCAN, HISS and r²SCAN", "barrier_on_the_curves_eV": {"HSE06": "over 2.5", "DD-r²SCAN": "over 2.5", "HISS": "over 2.5", "r²SCAN": "over 2.5"}, "Marcus's_barrier_eV": {"HSE06": "over 2.5", "DD-r²SCAN": "over 2.5", "HISS": "over 2.5", "r²SCAN": "over 2.5"}, "emitted_light_eV": {"HSE06": 4.48, "DD-r²SCAN": 5.4, "HISS": 4.94, "r²SCAN": 3.84}, "its_width_at_0_K_eV": {"HSE06": 0.63, "DD-r²SCAN": 0.64, "HISS": 0.64, "r²SCAN": 0.64}, "absorbed_light_that_frees_the_carrier_eV": {"DD-r²SCAN": 9.45, "HISS": 8.97}, "doubts_on_the_cross_section": "An attractive centre often captures much faster through its hydrogen-like states.", "direct_multiphonon_cross_section_at_300_K_cm²": {"HSE06": "under 1e-24", "DD-r²SCAN": "under 1e-24", "HISS": "under 1e-24", "r²SCAN": "under 1e-24"}, "in_HSE06": {"coupling_eV_per_u½Å": 0.0099, "coupling_taken_at": "Ge_Al–Zr_Al(-1)", "Sommerfeld_factor_at_300_K": 31.0}}, "agreement_between_methods": {"the_level_lies": {"in the gap's upper half": "HSE06, DD-r²SCAN, HISS and r²SCAN"}, "the_lower_barrier_on_the_curves_is": {"the electron's": "HSE06, DD-r²SCAN, HISS and r²SCAN"}, "the_electron's_capture_is": {"not inverted": "HSE06 and r²SCAN", "inverted": "DD-r²SCAN and HISS"}, "the_hole's_capture_is": {"inverted": "HSE06, DD-r²SCAN, HISS and r²SCAN"}, "range_of_λ_among_the_hybrids_as_percent_of_its_mean": 10}, "atoms_in_HSE06": {"orbital_that_takes_the_carrier": "By Löwdin's projections at x = 0.43 and one k-point, which can make like atoms differ, it has 47% on Ge1 (mostly p), 16% on Zr1 (mostly d) and 5% on Al1 (mostly p), and 1% on the half of the atoms that is furthest from the defect.", "bonds_and_near_distances_that_change_most_Å_from_-1_to_-2": ["Al1–O10 1.983 → 2.599", "Al1–O12 1.983 → 2.599", "Al1–O11 1.983 → 2.599", "Al2–O10 1.967 → 1.886", "Al2–O12 1.967 → 1.886", "Al2–O11 1.967 → 1.886"], "columns": "atom | place at x = 0, in Å from the defect's middle | move to x = 1, in Å | moments at x = 0 and 1, in μB | Bader charges likewise", "nearest_atoms": ["Ge1 | 0.00 0.00 1.34 | 0.00 0.00 0.17 | 0.37 0.00 | 0.99 0.29", "Zr1 | 0.00 0.00 -1.34 | 0.00 0.00 0.11 | 0.19 0.00 | 2.49 2.50", "O1 | 1.96 -0.13 1.74 | 0.06 0.01 -0.02 | 0.06 0.00 | -1.65 -1.66", "O2 | -1.09 -1.63 1.74 | -0.03 -0.05 -0.02 | 0.06 0.00 | -1.65 -1.66", "O3 | -0.86 1.76 1.74 | -0.03 0.05 -0.02 | 0.06 0.00 | -1.65 -1.66", "O4 | -1.85 -0.02 -0.54 | -0.02 0.00 -0.01 | 0.01 0.00 | -1.58 -1.58", "O5 | 0.91 1.61 -0.54 | 0.01 0.02 -0.01 | 0.01 0.00 | -1.58 -1.58", "O6 | 0.94 -1.59 -0.54 | 0.01 -0.02 -0.01 | 0.01 0.00 | -1.58 -1.58", "O7 | -1.01 1.46 -2.62 | 0.00 -0.01 0.02 | 0.01 0.00 | -1.66 -1.66", "O8 | -0.76 -1.60 -2.62 | 0.01 0.01 0.02 | 0.01 0.00 | -1.66 -1.66", "O9 | 1.76 0.14 -2.62 | -0.01 0.00 0.02 | 0.01 0.00 | -1.66 -1.66", "Al1 | 0.00 0.00 4.70 | 0.00 0.00 -0.72 | 0.02 0.00 | 2.58 2.50", "Al2 | 0.00 0.00 7.37 | 0.00 0.00 -0.15 | 0.00 0.00 | 2.59 2.59", "O10 | -0.73 -1.26 6.05 | -0.03 -0.05 0.04 | 0.00 0.00 | -1.73 -1.71", "O11 | -0.72 1.26 6.05 | -0.03 0.05 0.04 | 0.00 0.00 | -1.73 -1.71", "O12 | 1.45 0.00 6.05 | 0.06 0.00 0.04 | 0.00 0.00 | -1.73 -1.71"]}, "curves_in_HSE06": {"columns": "x | Q in u½Å | the cell's energy in eV above its own minimum, of Ge_Al–Zr_Al(-1) | of Ge_Al–Zr_Al(-2). Brackets mark a point that the curve leaves out, as one charge's electrons are changing their state there or before it, and a dash one that wasn't obtained.", "points": ["-0.64 | -2.85 | 2.628 | 4.207", "-0.49 | -2.19 | 1.430 | 2.892", "-0.34 | -1.53 | 0.633 | 1.953", "-0.20 | -0.89 | 0.194 | 1.350", "0.00 | 0.00 | 0.000 | 0.866", "0.14 | 0.64 | 0.077 | 0.680", "0.29 | 1.28 | 0.272 | 0.556", "0.43 | 1.92 | 0.541 | 0.447", "0.57 | 2.56 | 0.852 | 0.323", "0.71 | 3.20 | 1.196 | 0.185", "0.86 | 3.84 | 1.578 | 0.059", "1.00 | 4.48 | 2.019 | 0.000", "1.23 | 5.54 | 2.971 | 0.274", "1.33 | 5.98 | 3.538 | 0.633", "1.47 | 6.57 | 4.563 | 1.446", "1.59 | 7.11 | (5.921) | 2.655"]}, "host_crystal": {"primitive_cell_Å": ["-4.7596 0.0000 0.0000", "2.3798 -4.1219 0.0000", "-2.3798 1.3740 4.3321"], "supercell_matrix": [[-2, -3, -1], [0, 2, -1], [3, 0, -1]], "nearest_image_Å": 12.7, "means_over_directions_in_r²SCAN": {"optical_permittivity": 3.1, "static_permittivity": 10.1, "mean_longitudinal_optical_phonon_meV": 108}, "masses_of_one_band_and_valley_in_HSE06": {"electron": {"density_of_states": 0.38, "harmonic_mean": 0.38}, "hole": {"density_of_states": 2.1, "harmonic_mean": 0.9}}}, "notes_on_the_results": {"notes_with_values_in_HSE06_unless_they_name_another_method": ["In HSE06, DD-r²SCAN, HISS and r²SCAN an atom moves by over 0.6 Å, so one straight vibration describes the change only roughly."]}, "run_times": ["HSE06 relaxation and search for lower electronic states in our DFT code, 3 runs (190 atoms): 21 to 44 s each on one H100.", "HSE06 in our DFT code: both charges' relaxations, the points of both curves, and the searches for lower electronic states (190 atoms): 218 s on one H100.", "HSE06 relaxation of the perfect supercell, and band edges in the primitive cell, in our DFT code (190 atoms): 22 s on one H200.", "HSE06 electron–phonon couplings with the band edges in our DFT code (190 atoms): 107 s on one H100.", "DD-r²SCAN in our DFT code: both charges' relaxations, the points of both curves, and the searches for lower electronic states (190 atoms): 307 s on one H100.", "DD-r²SCAN relaxation of the perfect supercell, and band edges in the primitive cell, in our DFT code (190 atoms): 14 s on one H200.", "HISS in our DFT code: both charges' relaxations, the points of both curves, and the searches for lower electronic states (190 atoms): 268 s on one H100.", "HISS relaxation of the perfect supercell, and band edges in the primitive cell, in our DFT code (190 atoms): 28 s on one H200.", "r²SCAN in our DFT code: both charges' relaxations, the points of both curves, and the searches for lower electronic states (190 atoms): 970 s on 32 vCPUs (Intel Xeon Platinum 8488C).", "r²SCAN relaxation of the perfect supercell, and band edges in the primitive cell, in our DFT code (190 atoms): 12 s on 32 vCPUs (AMD EPYC)."]}